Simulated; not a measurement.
{"series": "Rh(111) | 7 atomic planes of N-terminated TiN(111) | another conductor", "what_changes": "that conductor, and with it the match of the lattices", "about": "These values are gathered from the members' own records, and the series may have further members that aren't given here. A pair of members is compared in the methods that have both. The methods disagree on it if two put it in opposite orders, each by more than any stated margin, and it's otherwise too close to tell if one is within that margin. Signs are counted likewise. A percentage is null where the mean size is within the margin. Agreement between methods doesn't show that they're right.", "quantities": [{"quantity": "the specific resistance at 300 K, in fΩ m²", "methods_and_checks": ["Landauer transmission at zero bias between perfect leads, by plane-wave DFT, with every method on one structure. The value is 1/G − (1/G₁ + 1/G₂)/2, where G₁ and G₂ are the ballistic conductances of the two leads alone. This method missed its lab check. On sharp joins of 27 pairs of elemental metals, the main method differed from the resistances measured in cold, mostly sputtered multilayers by a factor of 1.8 on average, with 16 too high, and several off by over threefold. A magnet counted by a quarter of the sum of its two spins' resistances. Without the 4 pairs that mix most in those samples the mean factor was 1.6. Where two pairs' measurements differ by over 75%, it ordered them rightly 83% of the time. Through a layer of h-BN it was many orders of magnitude under the one measurement, whose transferred sheet may not have been in clean contact. We found no usable measurement for a conducting liner, a residue or a compound's join."], "members": [{"member": "Rh(111)", "note": "9:7:9 cells of Rh:TiN:Rh, with their closest rows of metal atoms 19° apart and strains of up to 1.2%. Other forms, in r²SCAN: 2.01 (0.01 J/m² higher).", "r²SCAN": 2.2, "PBEsol": 2.02, "LAK": 2.3}, {"member": "Ru(0001)", "note": "9:7:9 cells of Ru:TiN:Rh, with their closest rows of metal atoms 19° apart and strains of up to 1.4%. Other forms, in r²SCAN: 2.09 (0.01 J/m² higher).", "r²SCAN": 2.11, "PBEsol": 1.94, "LAK": 2.23}], "agreement": {"margin": 0.02, "all methods": {"on_each_member's_sign": {"agree": 2, "disagree": 0}, "on_each_pair's_order": {"agree": 1, "disagree": 0}}, "PBEsol against r²SCAN": {"on_each_member's_sign": {"agree": 2, "disagree": 0}, "on_each_pair's_order": {"agree": 1, "disagree": 0}, "mean_difference": -0.175, "mean_absolute_difference_as_percent_of_the_mean_size": 8.1, "mean_absolute_difference_in_changes_between_members_as_percent_of_their_mean_size": 11.1}, "LAK against r²SCAN": {"on_each_member's_sign": {"agree": 2, "disagree": 0}, "on_each_pair's_order": {"agree": 1, "disagree": 0}, "mean_difference": 0.11, "mean_absolute_difference_as_percent_of_the_mean_size": 5.1, "mean_absolute_difference_in_changes_between_members_as_percent_of_their_mean_size": 22.2}}}, {"quantity": "the work of adhesion (the least, where several interfaces were parted), in J/m²", "methods_and_checks": ["Plane-wave DFT, at 0 K, with the other methods as single points. Works of adhesion missed our lab check, on 12 similar pairs, nearly all with Cu. Clean cells at 0 K differed from the measurements, most of which were made hot, by 99% of their size on average (10 too high)."], "members": [{"member": "Rh(111)", "note": "9:7:9 cells of Rh:TiN:Rh, with their closest rows of metal atoms 19° apart and strains of up to 1.2%.", "r²SCAN": 2.0, "PBEsol": 2.46, "RPBE": 1.24}, {"member": "Ru(0001)", "note": "9:7:9 cells of Ru:TiN:Rh, with their closest rows of metal atoms 19° apart and strains of up to 1.4%.", "r²SCAN": 2.03, "PBEsol": 2.55, "RPBE": 1.26}], "agreement": {"margin": 0.05, "all methods": {"on_each_member's_sign": {"agree": 2, "disagree": 0}, "on_each_pair's_order": {"agree": 0, "disagree": 0, "too_close_to_tell": 1}}, "PBEsol against r²SCAN": {"on_each_member's_sign": {"agree": 2, "disagree": 0}, "on_each_pair's_order": {"agree": 0, "disagree": 0, "too_close_to_tell": 1}, "mean_difference": 0.49, "mean_absolute_difference_as_percent_of_the_mean_size": 24.3, "mean_absolute_difference_in_changes_between_members_as_percent_of_their_mean_size": null}, "RPBE against r²SCAN": {"on_each_member's_sign": {"agree": 2, "disagree": 0}, "on_each_pair's_order": {"agree": 0, "disagree": 0, "too_close_to_tell": 1}, "mean_difference": -0.765, "mean_absolute_difference_as_percent_of_the_mean_size": 38.0, "mean_absolute_difference_in_changes_between_members_as_percent_of_their_mean_size": null}}}]}